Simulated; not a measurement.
{"formula": "La6Co13In", "space_group": "I4/mcm", "property": "Bader charges", "method": {"name": "r²SCAN, with Bader's analysis of the density", "program": "our DFT code", "known_error": "In our tests on over 100 crystals, our DFT code's and VASP's mean charges of an element differed by 0.01 e in the median, and by about 0.3 e at most, in perchlorates, where our DFT code's match a calculation with all the electrons."}, "notes": ["Sites are numbered by element in the order of the structure's list, and are given only where an element's atoms differ by 0.05 e or more.", "A Bader charge is not an oxidation state: in a salt it's usually smaller, and in an alloy it also counts how the atoms share the space.", "Our own script averages the atoms' charges, and gives any maximum of the density on a bond between two like atoms of a non-metal or metalloid to those atoms.", "Electrons between the atoms, as in an electride, count as an atom's unless the density has a maximum there.", "The remaining notes are on the crystal's structure and ground state.", "r²SCAN puts the magnetic metals Cr, Fe and Co too low in energy beside many of their compounds, so one that has been made can seem unstable, most of all where that element is among its competing phases.", "r²SCAN can give a metal moments that are too large, or that the real one lacks, and can choose the wrong order."], "values": {"mean_charges_e": {"La": 1.04, "Co": -0.33, "In": -1.95}, "charges_of_unlike_sites_e": {"La1": 1.24, "La2": 0.94, "Co1": -0.15, "Co2": -0.15, "Co3": -0.57, "Co4": -0.31}, "mean_basin_volumes_Å3": {"La": 26.6, "Co": 13.9, "In": 41.0}}, "structure": {"cell": {"a": 7.926, "c": 24.292}, "sites": [["La", "8f", 0, 0, 0.1035], ["La", "16l", 0.1583, 0.6583, 0.1824], ["Co", "4d", 0, 0.5, 0], ["Co", "16k", 0.0641, 0.209, 0], ["Co", "16l", 0.112, 0.612, 0.4147], ["Co", "16l", 0.1793, 0.6793, 0.0544], ["In", "4a", 0, 0, 0.25]], "relaxed_in": "r²SCAN", "starting_structure": "a calculated one from the Materials Project"}, "ground_state": {"method": "r²SCAN", "program": "our DFT code", "energy_above_hull_meV_per_atom": 18, "magnetic_order": "ferromagnetic"}, "run_times": {"this_property": ["Our DFT code, r²SCAN single point with Bader charges (40 atoms, 128 k-points, spin-polarised): 6.5 min on 16 vCPUs (AMD EPYC)."]}}